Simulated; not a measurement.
{"formula": "Pu2Cl5", "space_group": "C2/c", "property": "electric field gradients and quadrupole couplings", "method": {"name": "r²SCAN+U (U = 1 eV on Pu)", "program": "dft", "known_error": "In our tests on 74 crystals, none a known magnet or with a U, 83 quadrupole couplings lay typically 10% from the measured ones, but small ones can be far off, and in four salts with nearly degenerate d orbitals Fe's Mössbauer splittings were mostly 1.6 to 3 times too large."}, "notes": ["The gradients are for atoms at rest. Vzz is the tensor's principal value of largest size. A coupling is the size of eQVzz/h, for the isotope's tabulated quadrupole moment Q (Stone, IAEA, INDC(NDS)-0833, 2021). A site's number counts its element's sites in the structure's order.", "Spin–orbit coupling is left out, which can move the gradients at and beside Pu. In our tests it moved some heavy elements' by next to nothing, and Bi's in Bi₂Se₃ by over half.", "The gradients are those of the magnetic state, whose order, uneven filling of the orbitals or slight distortion can give a site a gradient or an asymmetry that the structure's symmetry forbids. Where it makes a site's atoms differ, the largest is given. An NQR line leaves out the hyperfine field of that order, which would split it.", "The remaining notes are on the crystal's structure and ground state.", "In our tests, r²SCAN+U put plutonium's dihalides, Pu₂Cl₅ and Pu₂Br₅ 40 to 110 meV per atom below mixtures of the metal and the trihalide. That is doubtful, since a study of the phase diagram of Pu and PuCl₃ found no lower chloride (Los Alamos report LADC-5728).", "r²SCAN+U can choose the wrong magnetic order, or give one to a crystal that really has none."], "caution": "Some of these results are doubtful; see the notes after them.", "structure": {"cell": {"a": 15.328, "b": 6.516, "c": 7.372, "beta": 97.66}, "sites": [["Pu", "8f", 0.1145, 0.2274, 0.0819], ["Cl", "4e", 0, 0.929, 0.25], ["Cl", "8f", 0.0848, 0.3769, 0.4295], ["Cl", "8f", 0.2182, 0.0782, 0.8147]], "relaxed_in": "r²SCAN+U (U = 1 eV on Pu)", "starting_structure": "a calculated one from the Open Quantum Materials Database"}, "values": {"sites": {"Pu": {"Vzz_1e21_V_per_m2": null}, "Cl1": {"Vzz_1e21_V_per_m2": 3.27, "asymmetry": 0.27, "Vzz_axis": "at 28° to its shortest bond (to Pu)", "isotope": "35Cl", "quadrupole_coupling_size_MHz": 6.46, "highest_NQR_line_MHz": 3.27}, "Cl2": {"Vzz_1e21_V_per_m2": -4.49, "asymmetry": 0.83, "Vzz_axis": "at 82° to its shortest bond (to Pu)", "isotope": "35Cl", "quadrupole_coupling_size_MHz": 8.88, "highest_NQR_line_MHz": 4.92}, "Cl3": {"Vzz_1e21_V_per_m2": -6.21, "asymmetry": 0.55, "Vzz_axis": "at 88° to its shortest bond (to Pu)", "isotope": "35Cl", "quadrupole_coupling_size_MHz": 12.3, "highest_NQR_line_MHz": 6.44}}}, "ground_state": {"method": "r²SCAN+U", "program": "dft", "energy_above_hull_meV_per_atom": 0, "magnetic_order": "ferromagnetic"}, "notes_on_the_results": {"notes": ["In 10²¹ V/m², Vzz comes out as −16.9 (asymmetry 0.81) at Pu. That isn't given as a value, since the f shell may be partly filled, and this calculation can't be relied on for which of its orbitals are filled.", "By Löwdin's projections, Cl1's p orbital along the axis of Vzz holds 1.77 electrons, and the two across it 1.81 each on average; Cl2's p orbital along the axis of Vzz holds 1.85 electrons, and the two across it 1.78 each on average; Cl3's p orbital along the axis of Vzz holds 1.86 electrons, and the two across it 1.76 each on average. These counts move charge from anions to cations, so they compare only between sites with like neighbours, and to about 0.03 electron. In our tests an imbalance of under 0.2 electron followed the gradient poorly.", "Where the asymmetry is near 1, Vzz's sign and axis say little.", "The remaining notes are on the crystal's structure and ground state.", "The ground state's moments on plutonium are the spins alone, without the orbital moments that spin–orbit coupling brings. The real moments on plutonium, and their order, may be quite different, or they may vanish.", "The electrons with a U may settle in several states, and this is the lowest that a search found in this cell."]}, "run_times": {"this_property": ["r²SCAN+U single point with electric field gradients (14 atoms, 120 k-points, spin-polarised): 1.8 min on 16 vCPUs (Intel Xeon).", "r²SCAN+U single point (14 atoms, 120 k-points, spin-polarised): 85 s on 16 vCPUs (Intel Xeon).", "Together these used 52 vCPU-minutes."]}}